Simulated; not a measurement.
{"material": "amorphous Hf₇₈Y₂₂ oxynitride with 33% N", "nominal_atomic_percent": {"Hf": 29.74, "N": 20.42, "O": 41.45, "Y": 8.39}, "how_its_cells_were_made": "The learned potential PET-MAD-S 1.6 cooled 6 melts of about 100 atoms (starting temperature 4500 K) at 99 to 300 K/ps, with its pressure corrected to DFT's, to 45% of their starting temperature, and then to 300 K in a few ps. VASP, in r²SCAN+rVV10 without spin, then relaxed each glass's atoms and volume at 0 K. Springs kept the hot anions from pairing. So fast a quench leaves more disorder than a real glass has, and the composition may really crystallise or unmix.", "cells": 6, "density": {"method": "The volume that VASP's r²SCAN+rVV10 gave after the learned potential's quench.", "known_error": "It was 4% from the measured density (root mean square) in 45 oxide glasses and dense films.", "g_per_cm3": 8.86}, "thermal_conductivity": {"method": "Calculated by the harmonic theory of Allen and Feldman, in r²SCAN+rVV10 without spin, by our plane-wave PAW DFT code. That relaxed each cell's atoms again at its volume, to 0.003 eV/Å, and found its force constants by perturbation theory, at 500 eV and Γ. They were interpolated to 4×4×4 wavevectors, with the long-ranged forces of the Born charges. A mode's diffusivity sums its couplings to the others by the heat flux, and we gave that sum's delta function a Gaussian's standard deviation of 1.1 meV, which is four spacings of the lower half of the modes. The modes have Bose–Einstein statistics, and the structure is frozen at every temperature. Anharmonicity, the long free paths of sound waves, any electrons' heat and a film's interfaces are left out.", "known_error": "It usually reads low, and it failed its check on films. For about 55 bulk oxide glasses at room temperature, it gave a median 0.8 of the measured value, and 0.65 to 1.1 for eight in ten. About a quarter of those were measured as diffusivities, which we multiplied by our own heat capacities. For 19 oxide and nitride films the median was 0.8 too, but that range was 0.5 to 1.6, and it predicted the changes between one laboratory's films no better than assuming none. In–Zn and In–Ga–Zn oxides read 0.45 to 0.75, and no oxide of Hf or Zr could be checked. Other temperatures are nearly unchecked, and the cold values can be much lower still, as Si₃N₄'s was at 100 K.", "numerical_tests": "In tests on three to fourteen oxide cells each, other k-points, a higher cutoff or HSE06 moved the value at 300 K by under 2%. Twice the atoms moved Al₂O₃'s by 2%, and SiO₂'s by −1 ± 8%. VASP's force constants, with our own sum, agreed within 3% in two cells.", "cautions": ["Some of these results are doubtful; see the notes after them."], "at_300_k_w_per_m_k": 0.805, "its_standard_error_over_the_cells": 0.004, "by_cell_at_300_k_w_per_m_k": {"1": 0.806, "2": 0.801, "3": 0.804, "4": 0.797, "5": 0.824, "6": 0.798}, "thermal_diffusivity_at_300_k_mm2_per_s": 0.333, "by_temperature_w_per_m_k": {"100 K": 0.414, "150 K": 0.559, "200 K": 0.669, "250 K": 0.748, "300 K": 0.805, "400 K": 0.875, "500 K": 0.915, "600 K": 0.938}, "notes_on_the_results": {"cautions": ["In cell 1, the Bragg reflections are near or over our limit for a glass, so there may be some crystalline order."]}}, "minimum_thermal_conductivity": {"method": "Cahill and Pohl's formula, for comparison, with the speeds of sound from Voigt's averages of VASP's r²SCAN+rVV10 elastic constants. For those a learned potential proposed how the ions follow a strain.", "known_error": "For about 75 oxides and nitrides, the value at 300 K was a median 1.0 times the measured one, and 0.7 to 1.6 for eight in ten. Such cells' Young's moduli average about a fifth under the measured ones, so the speeds are probably a tenth low.", "longitudinal_and_transverse_speeds_km_per_s": [4.9, 2.58], "at_300_k_w_per_m_k": 0.91, "at_high_temperature_w_per_m_k": 1.0}, "thermodynamics": {"method": "Our harmonic sums over the same r²SCAN+rVV10 modes of our DFT code, at constant volume.", "known_error": "They weren't checked against measurements. They leave out anharmonicity, expansion, the glass transition and the configurational entropy.", "heat_capacity_j_per_g_k": {"100 K": 0.12, "150 K": 0.175, "200 K": 0.218, "250 K": 0.25, "300 K": 0.273, "400 K": 0.303, "500 K": 0.32, "600 K": 0.33}, "vibrational_entropy_at_300_k_j_per_k_and_mole_of_atoms": 21.0, "zero_point_energy_mev_per_atom": 65.7}, "vibrations": {"method": "Our sums over the same harmonic r²SCAN+rVV10 modes and Allen–Feldman diffusivities of our DFT code, with the cells pooled. A participation ratio is 1 where all atoms share a mode's energy equally.", "known_error": "They weren't checked against measurements. In four cells of various glasses, VASP's wavenumbers agreed within about 5 cm⁻¹ (root mean square). So small a cell describes the lowest band poorly, and overstates a localised mode's participation ratio.", "columns": ["per cent of the modes", "their mean diffusivity in mm²/s", "per cent of the conductivity at 300 K", "their mean participation ratio at Γ", "per cent of the infrared intensity at Γ, by the Born charges of every cell"], "by_wavenumber_per_cm": {"0 to 50": [1.8, 0.878, 6.1, 0.18, 0.2], "50 to 100": [8.8, 0.476, 16.3, 0.25, 0.8], "100 to 150": [11.7, 0.384, 17.1, 0.27, 1.4], "150 to 200": [9.6, 0.341, 12.1, 0.31, 2.8], "200 to 250": [8.0, 0.244, 7.0, 0.31, 5.3], "250 to 300": [6.5, 0.217, 4.8, 0.29, 12.2], "300 to 350": [5.9, 0.271, 5.1, 0.28, 15.6], "350 to 400": [6.7, 0.317, 6.4, 0.29, 18.3], "400 to 450": [6.9, 0.321, 6.2, 0.3, 12.0], "450 to 500": [6.8, 0.301, 5.3, 0.29, 8.8], "500 to 550": [6.6, 0.29, 4.5, 0.29, 7.9], "550 to 600": [5.8, 0.281, 3.5, 0.28, 5.2], "600 to 650": [4.2, 0.266, 2.2, 0.26, 3.4], "650 to 700": [3.4, 0.269, 1.6, 0.23, 2.0], "700 to 750": [3.2, 0.212, 1.1, 0.18, 1.7], "750 to 800": [2.7, 0.143, 0.5, 0.12, 1.5], "800 to 850": [1.1, 0.076, 0.1, 0.07, 0.8], "850 to 900": [0.2, 0.009, 0.0, 0.03, 0.1]}}, "dielectric_response": {"method": "Perturbation theory in r²SCAN+rVV10 by our DFT code, on a shifted 2×2×2 mesh, with the ions' part from the harmonic modes at Γ. One soft mode can dominate that part in a cell, so these are medians over every cell.", "known_error": "These weren't themselves checked against measurements. In 356 oxide cells both constants were a median 2% above those of a method in VASP, whose static constant erred by about 25% against measured oxides. That one was 1.6 to 1.8 times too high for five of nine films with much La or Zr, and only 0.4 to 0.6 of the four highest measured constants, those of Nb₂O₅, SrTa₂O₆, LaLuO₃ and a bismuth borate.", "electronic_dielectric_constant": 5.31, "static_dielectric_constant": 24.0, "mean_born_charges_e": {"Hf": 4.76, "N": -3.23, "O": -2.63, "Y": 3.93}}, "notes_on_the_results": {"remarks": ["1 of the 6 melts showed Bragg peaks at first, and ended amorphous only when cooled again, faster."]}, "run_times": ["r²SCAN+rVV10 relaxation, perturbation theory with a field and Allen–Feldman sums in our DFT code, 6 runs (97 to 102 atoms): 949 to 1,220 s each on 16 vCPUs (AMD EPYC)."]}